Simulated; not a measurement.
{"material": "SrNi3Ge2", "structure_type": "space group P6_3/mmc", "space_group": "P6_3/mmc (194)", "method": "Plane-wave PAW DFT, on a perfect, fully ordered crystal. r²SCAN, PBEsol and RPBE each relaxed it at 0 K within its space group, and searched its primitive cell for a lower electronic or magnetic state. Each keeps its own lattice. The main method is r²SCAN, whose lattice and moments any further method takes, with no such search. Spin–orbit coupling is left out unless it's named. Each film or square line is a flawless single crystal at 295 K, with the bulk's bands, and with walls that are assumed to scatter every electron diffusely. Grain boundaries, liners, surface states and confinement are left out, so the narrowest widths only show that model's limit. It's solved in the relaxation-time approximation, in which each state takes the transport time of the nearest patch of the Fermi surface in the bulk's full Boltzmann solution for scattering by phonons. A mean is over 192 evenly spread orientations, as for long grains in series.", "lab_check": "This model passed its lab check on elemental metals' films. With diffuse faces the main method differed from 16 measured rises in resistivity of thin single-crystal films, of 6 elemental metals and nearly all from one laboratory, by 39% on average (12 too low), where our limit for passing is 50%, and gave about half of the one magnet's. It differed from 12 less certain values by a factor of 1.5 on average. An earlier study of this model missed a stricter limit on more films. Lines are unchecked. No compound has a firm check.", "conventional_cell_by_method": {"r²SCAN": {"a_A": 4.0154, "c_A": 14.2487}, "PBEsol": {"a_A": 4.0026, "c_A": 14.0513}, "RPBE": {"a_A": 4.1052, "c_A": 14.431}}, "primitive_cell_in_r²SCAN": {"vectors_A": [[4.0154, 0.0, 0.0], [-2.0077, 3.4774, 0.0], [0.0, 0.0, 14.2487]], "fractional_sites": [["Sr", 0.0, 0.0, 0.25], ["Sr", 0.0, 0.0, 0.75], ["Ni", 0.0, 0.0, 0.0], ["Ni", 0.0, 0.0, 0.5], ["Ni", 0.3333, 0.6667, 0.071], ["Ni", 0.6667, 0.3333, 0.571], ["Ni", 0.6667, 0.3333, 0.929], ["Ni", 0.3333, 0.6667, 0.429], ["Ge", 0.3333, 0.6667, 0.595], ["Ge", 0.6667, 0.3333, 0.095], ["Ge", 0.6667, 0.3333, 0.405], ["Ge", 0.3333, 0.6667, 0.905]]}, "largest_difference_from_a_fuller_solution_on_the_Cartesian_axes_at_5_to_20_nm_percent": {"r²SCAN": 11.0, "PBEsol": 11.0, "RPBE": 13.0, "r²SCAN with spin–orbit coupling": 11.0}, "widths_nm": [2, 3, 4, 5, 7, 10, 15, 20, 30, 50], "mean_resistivity_uohm_cm": {"r²SCAN": {"bulk": 68.2, "film": [221.0, 176.0, 151.0, 136.0, 118.0, 103.0, 91.3, 85.2, 79.2, 74.5], "line": [411.0, 299.0, 242.0, 208.0, 168.0, 138.0, 114.0, 102.0, 90.0, 80.8]}, "PBEsol": {"bulk": 59.1, "film": [169.0, 136.0, 119.0, 108.0, 94.3, 83.8, 75.4, 71.1, 66.8, 63.5], "line": [299.0, 221.0, 181.0, 157.0, 129.0, 108.0, 91.1, 82.7, 74.4, 68.0]}, "RPBE": {"bulk": 65.2, "film": [191.0, 153.0, 133.0, 120.0, 105.0, 93.3, 83.6, 78.7, 73.9, 70.2], "line": [343.0, 252.0, 206.0, 178.0, 145.0, 121.0, 102.0, 92.0, 82.5, 75.2]}, "r²SCAN with spin–orbit coupling": {"bulk": 71.7, "film": [232.0, 184.0, 159.0, 143.0, 123.0, 108.0, 95.9, 89.6, 83.2, 78.3], "line": [432.0, 314.0, 255.0, 218.0, 176.0, 145.0, 119.0, 107.0, 94.5, 84.9]}}, "least_and_most_of_the_orientations_tried_in_r²SCAN_uohm_cm": {"film": {"5 nm": [10.4, 410.0], "10 nm": [9.41, 301.0], "20 nm": [8.93, 243.0]}, "line": {"5 nm": [18.8, 627.0], "10 nm": [13.7, 406.0], "20 nm": [11.1, 294.0]}}, "by_top_face_in_r²SCAN_uohm_cm": {"(0001), with the current along [11-20]": {"film": {"5 nm": 10.4, "10 nm": 9.41, "20 nm": 8.93}, "line": {"5 nm": 21.7, "10 nm": 15.0, "20 nm": 11.5}}, "(0001), with the current at right angles to [11-20]": {"film": {"5 nm": 10.4, "10 nm": 9.41, "20 nm": 8.93}, "line": {"5 nm": 18.8, "10 nm": 13.7, "20 nm": 11.1}}, "(10-10), with the current along [-12-10]": {"film": {"5 nm": 19.9, "10 nm": 14.1, "20 nm": 11.1}, "line": {"5 nm": 21.7, "10 nm": 15.0, "20 nm": 11.5}}, "(10-10), with the current at right angles to [-12-10]": {"film": {"5 nm": 410.0, "10 nm": 301.0, "20 nm": 243.0}, "line": {"5 nm": 627.0, "10 nm": 406.0, "20 nm": 294.0}}, "(11-20), with the current along [1-100]": {"film": {"5 nm": 16.3, "10 nm": 12.7, "20 nm": 10.6}, "line": {"5 nm": 18.8, "10 nm": 13.7, "20 nm": 11.1}}, "(11-20), with the current at right angles to [1-100]": {"film": {"5 nm": 384.0, "10 nm": 291.0, "20 nm": 240.0}, "line": {"5 nm": 627.0, "10 nm": 406.0, "20 nm": 294.0}}, "(10-11), with the current along [-12-10]": {"film": {"5 nm": 19.6, "10 nm": 14.0, "20 nm": 11.0}, "line": {"5 nm": 21.8, "10 nm": 15.1, "20 nm": 11.6}}, "(10-11), with the current at right angles to [-12-10]": {"film": {"5 nm": 383.0, "10 nm": 282.0, "20 nm": 228.0}, "line": {"5 nm": 588.0, "10 nm": 381.0, "20 nm": 276.0}}}, "mean_resistivity_of_a_10_nm_line": {"range_across_methods_as_percent_of_their_mean": 29.0, "over_copper's_in_the_same_functional": {"r²SCAN": 17.0, "PBEsol": 13.4, "RPBE": 13.9, "r²SCAN with spin–orbit coupling": 17.8}}, "mean_resistivity_of_a_5_nm_line": {"range_across_methods_as_percent_of_their_mean": 32.0, "over_copper's_in_the_same_functional": {"r²SCAN": 14.3, "PBEsol": 11.0, "RPBE": 11.5, "r²SCAN with spin–orbit coupling": 15.0}}, "run_times": ["r²SCAN relaxation of the crystal, with a search for lower electronic states, in the DFT code (12 atoms): 211 s on 32 vCPUs (Intel Xeon).", "PBEsol relaxation of the crystal, with a search for lower electronic states, in the DFT code (12 atoms): 72 s on 32 vCPUs (AMD EPYC).", "RPBE relaxation of the crystal, with a search for lower electronic states, in the DFT code (12 atoms): 173 s on 32 vCPUs (Intel Xeon).", "r²SCAN phonons and phonon-limited resistivity, in the DFT code (12 atoms): 2,933 s on 32 vCPUs (AMD EPYC 9755).", "PBEsol phonons and phonon-limited resistivity, in the DFT code (12 atoms): 111 s on one H100.", "RPBE phonons and phonon-limited resistivity, in the DFT code (12 atoms): 160 s on one H100.", "r²SCAN with spin–orbit coupling phonons and phonon-limited resistivity, in the DFT code (12 atoms): 12,995 s on 32 vCPUs (AMD EPYC)."]}